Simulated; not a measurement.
{"formula": "LaYRh4", "space_group": "F-43m", "property": "relaxed structure and formation energy", "method": {"name": "r²SCAN", "program": "dft", "known_error": "On alloys and other crystals with few anions or none in our tests, it missed measured formation enthalpies by 0.05 eV per atom and volumes by 1.5% on average. Its competing phases and elements may have used any of our builds. Put on one zero, their energies agreed within 0.13 meV per atom in nine of ten, but about one magnetic run in fifty ended in another state."}, "notes": ["A learned potential took the relaxation's first steps, and DFT finished it. No distortion of lower symmetry was looked for, except any that an order of spins or orbitals brings, so the crystal may be unstable against one.", "The hull is built from a list of measured and predicted phases of these elements, in the same method. Most of those were relaxed by a learned potential and then loosely by DFT, which in a few left the potential's cell as it was.", "In our tests the cohesive energies of 22 transition metals missed by 0.4 eV per atom on average, and a compound carries its elements' errors in proportion.", "The states at the Fermi level are averaged over about 0.1 eV.", "The formation energy is relative to double hcp La, hcp Y (ferromagnetic in r²SCAN, unlike the real metal; the moments lower that metal by about 40 meV per Y atom) and fcc Rh.", "Our list of phases has no other structure of this formula, so none was compared."], "values": {"formation_energy_eV_per_atom": -0.724, "energy_above_hull_meV_per_atom": 28, "cohesive_energy_eV_per_atom": 5.69, "band_gap_eV": 0.0, "states_at_fermi_level_per_eV_per_atom": 0.44, "unenhanced_sommerfeld_coefficient_mJ_per_K2_per_mol_of_atoms": 1.05, "density_g_per_cm3": 9.74, "volume_Å3_per_atom": 18.16, "magnetic_order": "none", "dimensions_of_bonding": 3, "is_polar": false, "nearest_neighbours_Å": {"Rh–Rh": 2.67, "La–Rh": 3.14, "Y–Rh": 3.14}, "neighbours": {"La": "12 Rh at 3.14 Å and 4 Y at 3.28 Å", "Y": "12 Rh at 3.14 Å and 4 La at 3.28 Å", "Rh": "6 Rh (3 at 2.67 and 3 at 2.69 Å), 3 Y at 3.14 Å and 3 La at 3.14 Å [icosahedron]"}, "lowest_mixture_of_other_formulas": [{"formula": "LaRh2", "space_group": "Fd-3m", "share_of_atoms": 0.5, "formation_energy_eV_per_atom": -0.731, "structure_is_from": "the Materials Project"}, {"formula": "YRh2", "space_group": "Fd-3m", "share_of_atoms": 0.5, "formation_energy_eV_per_atom": -0.774, "structure_is_from": "the Materials Project"}], "energy_above_that_mixture_meV_per_atom": 28}, "structure": {"cell": {"a": 7.582}, "sites": [["La", "4a", 0, 0, 0], ["Y", "4c", 0.25, 0.25, 0.25], ["Rh", "16e", 0.6247, 0.6247, 0.6247]], "relaxed_in": "r²SCAN", "before_relaxation": {"source": "a calculated one from the Alexandria database", "space_group": "F-43m", "cell": {"a": 7.639}, "sites": [["La", "4a", 0, 0, 0], ["Y", "4c", 0.25, 0.25, 0.25], ["Rh", "16e", 0.6247, 0.6247, 0.6247]]}}, "notes_on_the_results": {"notes": ["The relaxed crystal is itself among the listed phases, one built by analogy with a form of LaCeRh₄.", "No lower state came from starting with parallel spins."]}, "run_times": {"relaxation_and_ground_state": ["The learned potential PET-MAD, first guess at the structure, which DFT may not use (6 atoms): 12 s on 4 vCPUs (AMD EPYC).", "r²SCAN single point, 5 runs (6 atoms): from 5 s (7×7×7 k-mesh, light settings) to 8 s (7×7×7 k-mesh, spin-polarised, light settings) on 4 vCPUs (AMD EPYC), summing to 32 s.", "r²SCAN relaxation (6 atoms, 7×7×7 k-mesh, 4 steps): 8 s on 4 vCPUs (AMD EPYC).", "r²SCAN single point with band energies (6 atoms, 432 k-points, bands at 72 k-points): 8 s on 4 vCPUs (AMD EPYC).", "Together these used 4.0 vCPU-minutes."]}}